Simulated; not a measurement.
{"formula": "Eu(BH4)2", "space_group": "Pbcn", "property": "band gap", "method": {"name": "HSE06, without phonons or spin–orbit coupling", "program": "our DFT code", "known_error": "In our tests on three rock-salt chalcogenides of divalent europium, HSE06's gap was 1 to 1.5 eV narrower than the measured one, and we have no test on its other compounds."}, "notes": ["The least direct gap is taken within one spin.", "With divalent europium this gap depends on the code: VASP's is usually about 0.3 eV narrower than our DFT code's.", "HSE06 with spin–orbit coupling isn't set up here for magnets.", "Coordinates of k are in the reciprocal axes of the conventional cell.", "The remaining notes are on the crystal's structure and ground state.", "r²SCAN can make the volume of a compound of divalent Eu 5% too small.", "r²SCAN puts europium's filled 4f states too high, so the real gap may be much wider than r²SCAN's.", "r²SCAN can choose the wrong magnetic order, or give one to a crystal that really has none."], "caution": "The crystal's structure or ground state is in some doubt; see the notes after the results.", "values": {"band_gap_eV": 3.62, "gap_type": "indirect", "valence_top_at": "Γ", "conduction_bottom_at": "zone-boundary point k = (0, 0, 0.5)", "least_direct_gap_eV": 3.72, "least_direct_gap_at": "zone-boundary point k = (0, 0, 0.5)", "band_gap_with_spin_orbit_eV": null}, "structure": {"cell": {"a": 6.654, "b": 8.569, "c": 7.368}, "sites": [["Eu", "4c", 0, 0.1362, 0.25], ["B", "8d", 0.2546, 0.4009, 0.0938], ["H", "8d", 0.1662, 0.319, 0.985], ["H", "8d", 0.2843, -0.0372, 0.5622], ["H", "8d", 0.2094, 0.3734, 0.2509], ["H", "8d", 0.0637, 0.1228, 0.5838]], "relaxed_in": "r²SCAN", "starting_structure": "a calculated one from the Materials Project"}, "ground_state": {"method": "r²SCAN", "program": "our DFT code", "energy_above_hull_meV_per_atom": 6, "band_gap_eV": 1.51, "magnetic_order": "ferromagnetic"}, "notes_on_the_results": {"notes": ["Both edges belong to the majority spin.", "The remaining notes are on the crystal's structure and ground state.", "The crystal lies 6 meV per atom above another structure of this formula, one built by analogy with a form of CaB₂H₈, in space group C2/c."]}, "run_times": {"this_property": ["Our DFT code, HSE06 single point with band energies (44 atoms, 24 k-points, bands at 4 k-points, spin-polarised): 61 s on 16 vCPUs (AMD EPYC)."]}}